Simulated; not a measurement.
{"property": "migration barrier of a dopant or an impurity", "host": "ZrN", "host_structure": "rock-salt", "guest": "Ge", "defect": "Ge on a site of Zr, paired with a vacancy of Zr", "definition": "The highest point of the lowest path that was found on which the guest can travel without end in at least one direction, counted from the defect's lowest form (a form is a relaxed local minimum). As for diffusion in equilibrium, the path needn't pass through that form, though a guest that starts there has to get out of it first. Only paths on which the vacancy stays within 4.6 Å of the guest's site count, so the path has any way that the vacancy needs round the guest as well as their exchange. At most one host atom may be on a site of another element, and it has to stay near the guest. It leaves out the energy to form the vacancy.", "method": "Plane-wave PAW DFT in our DFT code, on the host's r²SCAN lattice, with the supercell fixed and all atoms free. Forms were relaxed from many starts and joined by climbing-image elastic bands, in r²SCAN at 420 eV, in 128 sites with 2×2×2 k-points. In all it took 17 relaxations and 17 bands in r²SCAN. r²SCAN's barrier is from single points on the deciding structures, at 520 eV with 4×4×4 k-points. It has no spin polarisation. There is no zero-point, thermal, spin–orbit or added dispersion term.", "known_errors": "r²SCAN missed 10 measured activation energies of solutes in Cu and Al by 0.23 eV on average (at worst 0.56 too low). No other host was checked. The search can miss a lower form or path. A second one, with other random starts and twice the effort, moved 3 of 97 barriers by over 0.1 eV. VASP, on the same structures, came within 0.02 eV of 18 r²SCAN barriers of closed-shell defects in hosts with a gap, on average, and 0.11 at worst.", "migration_barrier_eV": {"r2SCAN": 2.89}, "r2SCAN_barrier_is_for_travel": "in all three dimensions", "highest_hop_in_which_the_guest_moves": {"top_over_the_lowest_form_eV": {"r2SCAN": 0.8}, "top_over_its_own_lower_end_in_r2SCAN_as_relaxed_eV": 0.73}, "directions": {"about": "These are r²SCAN's as relaxed, and those by extent count from form A. Directions and planes are in the conventional cell, and stand for their equivalents, which together may span more dimensions than one path does. All but the lowest had a lighter search, and so are upper bounds.", "r2SCAN_barriers_by_extent_of_travel_eV": {"in all three dimensions": 2.94}}, "path": {"about": "Structures and energies here are r²SCAN's as relaxed, before the final single points, and energies count from form A. A letter stands for all of a form's copies by symmetry, and a hop may be taken either way. Up to five of the lowest forms are listed, with those on the path. Other atoms than those named may lie well off their sites.", "forms": {"A": {"r2SCAN_energy_eV": 0.0, "is": "Ge on a site of Zr, with a site of Zr empty 4.6 Å from its own. Nearest to the guest are 1 N at 2.05 Å and 5 N at 2.32 to 2.51 Å."}, "B": {"r2SCAN_energy_eV": 0.14, "is": "Ge 0.4 Å from a site of Zr, with a site of Zr empty 3.2 Å from its own. Nearest to the guest are 2 N at 2.08 to 2.09 Å and 2 N at 2.36 to 2.37 Å."}, "C": {"r2SCAN_energy_eV": 4.03, "is": "Ge 0.8 Å from a site of N, with a site of Zr empty 3.2 Å from its own. Nearest to the guest are 1 N at 1.72 Å."}}, "hops": [{"hop": 1, "between": ["B", "B"], "largest_moves": "Zr by 3.1 Å", "r2SCAN_energies_along_it_eV": [0.14, 0.43, 1.3, 2.51, 2.94, 2.94, 2.73, 2.22, 1.02, 0.31, 0.14], "is_the_highest": true}, {"hop": 2, "between": ["B", "B"], "largest_moves": "Ge by 2.5 Å", "r2SCAN_energies_along_it_eV": [0.14, 0.32, 0.59, 0.87, 0.62, 0.31, 0.14]}], "a_sequence_of_hops_that_repeats": [1, 2], "at_the_highest_saddle": "Nearest to the guest are 3 N at 1.96 to 2.07 Å.", "r2SCAN_top_of_the_lowest_path_found_that_passes_through_A_as_relaxed_eV": 4.55}, "r2SCAN_as_relaxed_by_sites_in_the_supercell_eV": {"128": 2.94}, "structures": {"about": "The cells are the host's r²SCAN ones. The atoms are those within 4.5 Å of the guest, in Å from it, as r²SCAN relaxed them. The saddle needn't lie beside the lowest form.", "space_group": "Fm-3m (225)", "conventional_cell_ang": [[4.586, 0.0, 0.0], [0.0, 4.586, 0.0], [0.0, 0.0, 4.586]], "supercell_ang": [[0.0, 9.172, 9.172], [9.172, 0.0, 9.172], [9.172, 9.172, 0.0]], "lowest_form": ["Ge 0.00 0.00 0.00", "N 0.00 0.00 2.05", "N 0.00 2.32 -0.09", "N 2.32 0.00 -0.09", "N -2.33 0.00 -0.10", "N 0.00 -2.33 -0.10", "N -0.01 -0.01 -2.51", "Zr 0.00 2.26 2.22", "Zr 2.26 0.00 2.22", "Zr -2.26 0.00 2.22", "Zr 0.00 -2.27 2.22", "Zr -2.29 2.28 -0.11", "Zr 2.28 -2.29 -0.11", "Zr 2.29 2.29 -0.11", "Zr -2.29 -2.29 -0.11", "Zr 0.00 2.27 -2.40", "Zr 2.27 0.00 -2.40", "Zr -2.27 -0.01 -2.40", "Zr 0.00 -2.28 -2.40", "N 2.29 2.29 2.18", "N -2.29 2.29 2.18", "N 2.29 -2.29 2.18", "N -2.29 -2.29 2.18", "N 2.29 2.29 -2.40", "N -2.30 2.29 -2.40", "N -2.29 -2.29 -2.40", "N 2.29 -2.30 -2.40"], "highest_saddle": ["Ge 0.00 0.00 0.00", "N -1.93 0.28 0.23", "N 0.25 -1.97 0.21", "N 0.25 0.26 -2.03", "Zr 1.86 1.43 1.07", "N 0.28 0.42 2.58", "N 0.24 2.69 0.31", "N 2.84 0.07 0.01", "Zr -2.08 -2.06 0.24", "Zr 0.28 -2.05 -2.11", "Zr -2.06 0.30 -2.10", "Zr 0.34 -1.91 2.54", "Zr -2.02 0.31 2.55", "Zr 0.33 2.59 -2.00", "Zr 2.60 -2.04 0.27", "Zr -2.03 2.62 0.24", "Zr 2.59 0.31 -2.11", "N -2.03 -2.00 -2.05", "N -1.99 -1.98 2.53", "Zr 0.11 2.72 2.70", "N -1.99 2.59 -2.04", "N 2.58 -2.01 -2.06", "N 2.57 -2.07 2.52", "N -2.07 2.60 2.54", "N 2.57 2.58 -2.09", "Zr -4.31 0.28 0.24", "Zr 0.27 -4.31 0.25", "Zr 0.28 0.30 -4.36"]}, "warnings_in_any_run_including_those_set_aside": {"cutoff_below_recommended": "The cutoff of 420 eV is below the recommended 500 eV.", "neb_end_point": "The last end point is at least 3.921 eV higher than another geometry on the same side of the energy maximum, so the barrier from this end point is underestimated."}, "run_times": ["a stretch of the search, which is many r²SCAN relaxations and elastic bands, in our DFT code, 4 runs (127 atoms): 1,060 to 6,410 s each on 16 vCPUs (AMD EPYC).", "r²SCAN single point, at the higher cutoff and on the finer mesh, in our DFT code, 4 runs (127 atoms): 299 to 404 s each on 16 vCPUs (AMD EPYC)."]}